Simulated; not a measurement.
{"property": "migration barrier of a dopant or an impurity", "host": "LaAlO3", "host_structure": "rhombohedral", "guest": "Cl", "defect": "interstitial Cl", "charge": -1, "unpaired_electrons": 0, "choice_of_charge": "A rough first look in r²SCAN tried the charges +1 and −1. This one was taken as the lowest of those over part of the gap. It needn't be the stable one at a given Fermi level.", "definition": "The highest point of the lowest path that was found on which the guest can travel without end in at least one direction, counted from the defect's lowest form (a form is a relaxed local minimum), at a fixed charge and spin. As for diffusion in equilibrium, the path needn't pass through that form, though a guest that starts there has to get out of it first. The guest may take a host atom's site while that atom stays beside it (within 3.3 Å for the lowest form, unless the path has a lower one, and about 4.7 Å on the way, or 0.3 Å more in the larger cell). It leaves out the energy to form the defect, and any trapping at others.", "method": "Plane-wave PAW DFT in our DFT code, on the host's r²SCAN lattice, with the supercell fixed and all atoms free. Forms were relaxed from many starts and joined by climbing-image elastic bands, in r²SCAN at 420 eV, in 80 sites with one mean-value k-point. The search then went on from its low forms and hops in 270 sites with the Γ point. In all it took 159 relaxations and 141 bands in r²SCAN. r²SCAN's barrier is from single points on the deciding structures, at 520 eV with one mean-value k-point. HSE06's adds to each of those the change from r²SCAN to HSE06 in the 80-site cell, where both relaxed the forms and the bands. HSE06 had no search of its own. The barrier has no spin polarisation. Single points at 420 eV, with the searches' k-points, then tested the lowest form and the highest saddle against r²SCAN's triplet and, if that lay under 2.5 eV above, against a start with opposite spins. Warnings about magnetism can come from those. A charged cell has a uniform background, and no correction, which would nearly cancel in a barrier. There is no zero-point, thermal, spin–orbit or added dispersion term.", "known_errors": "Against measured barriers of interstitials, r²SCAN missed 13 in covalent semiconductors, mostly silicon, by 0.11 eV on average (at worst 0.75 too low); 5 of H, Li and He in TiO₂, SnO₂ and In₂O₃ by 0.42 eV on average (at worst 1.15 too low); and 10 loosely measured ones, most in nitrides, by 0.43 eV on average (at worst 1.15 too low). HSE06 did about as well. None was of a halogen or in HfO₂, ZrO₂ or Al₂O₃, and a measured barrier can include trapping or be along a harder direction. The search can miss a lower form or path. A second one, with other random starts and twice the effort, moved 3 of 97 barriers by over 0.1 eV. VASP, on the same structures, came within 0.02 eV of 18 r²SCAN barriers of closed-shell defects in hosts with a gap, on average, and 0.11 at worst.", "doubts": ["Some of these results are doubtful; see the notes after them."], "migration_barrier_eV": {"r2SCAN": 1.05, "HSE06": 0.99}, "r2SCAN_barrier_is_for_travel": "in all three dimensions", "directions": {"about": "These are r²SCAN's as relaxed, and those by extent count from form A. Directions and planes are in the conventional cell, and stand for their equivalents, which together may span more dimensions than one path does. All but the lowest had a lighter search, and so are upper bounds.", "r2SCAN_barriers_by_extent_of_travel_eV": {"in all three dimensions": 1.05}}, "path": {"about": "Structures and energies here are r²SCAN's as relaxed, before the final single points, and energies count from form A. A letter stands for all of a form's copies by symmetry, and a hop may be taken either way. Up to five of the lowest forms are listed, with those on the path. Other atoms than those named may lie well off their sites.", "forms": {"A": {"r2SCAN_energy_eV": 0.0, "is": "Cl on a site of O, with a displaced O atom 4.0 Å from it. Nearest to the guest are 2 Al at 2.20 to 2.38 Å and 2 O at 2.58 to 2.61 Å."}, "B": {"r2SCAN_energy_eV": 0.14, "is": "Cl on a site of O, with a displaced O atom 2.6 Å from it. Nearest to the guest are 2 Al at 2.23 to 2.27 Å, 5 O at 2.59 to 2.77 Å and 1 La at 2.70 Å."}, "C": {"r2SCAN_energy_eV": 0.15, "is": "Cl 0.3 Å from a site of O, with a displaced O atom 2.6 Å from it. Nearest to the guest are 2 Al at 2.22 to 2.27 Å, 5 O at 2.58 to 2.76 Å and 1 La at 2.71 Å."}, "D": {"r2SCAN_energy_eV": 0.18, "is": "Cl on a site of O, with a displaced O atom 3.9 Å from it. Nearest to the guest are 2 Al at 2.21 to 2.35 Å, 3 O at 2.47 to 2.70 Å and 2 La at 2.63 to 2.72 Å."}, "E": {"r2SCAN_energy_eV": 0.2, "is": "Cl 0.5 Å from a site of O, with a displaced O atom 3.9 Å from it. Nearest to the guest are 2 Al at 2.20 to 2.35 Å, 3 O at 2.46 to 2.68 Å and 2 La at 2.63 to 2.73 Å."}, "F": {"r2SCAN_energy_eV": 0.2, "is": "Cl on a site of O, with a displaced O atom 3.9 Å from it. Nearest to the guest are 2 Al at 2.21 to 2.34 Å, 3 O at 2.47 to 2.67 Å and 2 La at 2.63 to 2.73 Å."}, "G": {"r2SCAN_energy_eV": 0.21, "is": "Cl 0.3 Å from a site of O, with a displaced O atom 2.7 Å from it. Nearest to the guest are 2 Al at 2.23 Å, 7 O at 2.69 to 2.78 Å and 1 La at 2.74 Å."}, "H": {"r2SCAN_energy_eV": 0.32, "is": "Cl on a site of O, with a displaced O atom 2.9 Å from it. Nearest to the guest are 2 Al at 2.18 to 2.23 Å."}, "I": {"r2SCAN_energy_eV": 0.34, "is": "Cl on a site of O, with a displaced O atom 3.0 Å from it. Nearest to the guest are 2 Al at 2.18 to 2.23 Å."}}, "hops": [{"hop": 1, "between": ["B", "A"], "largest_moves": "O by 1.3 Å and O by 1.1 Å", "r2SCAN_energies_along_it_eV": [0.14, 0.15, 0.16, 0.14, 0.03, 0.0]}, {"hop": 2, "between": ["A", "F"], "largest_moves": "O by 1.2 Å", "r2SCAN_energies_along_it_eV": [0.0, 0.16, 0.15, 0.23, 0.2]}, {"hop": 3, "between": ["F", "C"], "largest_moves": "O by 0.6 Å, O by 0.5 Å and Cl by 0.4 Å", "r2SCAN_energies_along_it_eV": [0.2, 0.23, 0.16, 0.18, 0.15]}, {"hop": 4, "between": ["C", "G"], "largest_moves": "O by 0.6 Å", "r2SCAN_energies_along_it_eV": [0.15, 0.18, 0.18, 0.23, 0.21]}, {"hop": 5, "between": ["G", "D"], "largest_moves": "O by 1.2 Å and Cl by 0.5 Å", "r2SCAN_energies_along_it_eV": [0.21, 0.23, 0.22, 0.27, 0.22, 0.18]}, {"hop": 6, "between": ["E", "D"], "largest_moves": "Cl by 2.2 Å, O by 1.9 Å, O by 1.9 Å, O by 1.1 Å and O by 1.1 Å", "r2SCAN_energies_along_it_eV": [0.2, 0.5, 0.76, 0.97, 1.05, 0.97, 0.73, 0.46, 0.18], "is_the_highest": true}, {"hop": 7, "between": ["E", "A"], "largest_moves": "O by 1.2 Å", "r2SCAN_energies_along_it_eV": [0.2, 0.25, 0.21, 0.2, 0.0]}], "a_sequence_of_hops_that_repeats": [1, 2, 3, 4, 5, 6, 7, 1], "at_the_highest_saddle": "Nearest to the guest are 1 Al at 2.27 Å, 2 O at 2.35 to 2.36 Å, 2 La at 2.47 to 2.51 Å, 2 O at 2.59 Å, 2 Al at 2.77 to 2.79 Å and 1 O at 2.80 Å.", "in_HSE06": "Its value is from another path than this one, which comes close in r²SCAN."}, "r2SCAN_as_relaxed_by_sites_in_the_supercell_eV": {"80": 1.11, "270": 1.05, "80, for the larger cell's form and saddle": 1.14}, "structures": {"about": "The cells are the host's r²SCAN ones. The atoms are those within 4.5 Å of the guest, in Å from it, as r²SCAN relaxed them. The saddle needn't lie beside the lowest form.", "space_group": "R-3c (167)", "conventional_cell_ang": [[5.368, 0.0, 0.0], [-2.684, 4.649, 0.0], [0.0, 0.0, 13.11]], "supercell_ang": [[-8.052, -4.649, 13.11], [-8.052, 4.649, -13.11], [0.0, -9.297, -13.11]], "lowest_form": ["Cl 0.00 0.00 0.00", "Al -1.65 0.82 -1.20", "Al 1.59 -0.96 1.48", "O 1.23 0.96 2.06", "O 0.92 -2.44 -0.12", "La 1.31 2.43 0.09", "O -1.37 -0.76 -2.28", "La 1.29 -0.94 -2.25", "O -2.77 -0.20 -0.06", "O 2.76 -0.27 0.17", "O -0.01 -1.49 2.35", "O -1.65 2.25 0.07", "O -0.32 1.71 -2.20", "La -1.45 0.77 2.32", "La -1.47 -2.46 0.00", "O 2.40 1.38 -2.02", "O -0.22 3.05 2.30", "O -2.79 -1.62 2.23", "O -3.00 1.44 -2.14", "O 2.58 -2.50 1.68", "O -0.21 -3.30 -2.23", "O 2.64 -0.76 2.97", "Al 3.89 0.70 -1.02", "Al 1.20 2.26 -3.22", "Al 1.23 2.30 3.32", "Al -1.48 3.84 1.13", "Al 1.20 -3.96 -1.08", "Al -1.48 -2.38 -3.28", "Al -1.42 -2.37 3.31", "Al -4.12 -0.81 1.11", "O 3.82 2.25 0.11", "O 1.10 0.66 -4.26", "O -0.05 4.46 0.02"], "highest_saddle": ["Cl 0.00 0.00 0.00", "Al -1.08 2.00 -0.05", "O 0.39 1.67 1.61", "O -1.61 0.50 -1.65", "La -1.37 -1.55 1.36", "La 2.03 0.45 -1.40", "O 0.42 -2.17 -1.35", "O 1.95 -1.30 1.12", "Al 1.68 0.37 2.18", "Al -1.06 -1.22 -2.28", "O 0.40 2.52 -1.15", "O -2.42 1.23 1.04", "Al 1.66 -2.76 -0.05", "O 0.35 -0.59 3.20", "O -2.29 -2.12 -1.11", "O 2.95 1.22 1.03", "O 0.28 -0.32 -3.33", "O 0.21 -3.44 1.07", "O -1.04 3.59 0.92", "O -2.32 2.86 -1.15", "La -1.02 1.90 3.29", "O 3.11 -2.12 -1.17", "La -3.77 0.32 -1.17", "La 1.67 3.46 1.05", "La -1.04 1.90 -3.34", "O -2.36 -0.41 3.26", "O -3.72 -1.22 1.03", "O 3.13 2.70 -1.24", "O 1.80 1.93 -3.42", "Al -3.74 0.35 2.15", "O 1.81 1.76 3.54", "O -2.50 -0.74 -3.52", "Al 1.66 3.46 -2.24", "O 3.11 -0.41 3.20", "O -0.94 -2.76 -3.41"]}, "notes_on_the_results": {"doubts": ["The lowest form's or the saddle's largest moves, in the smaller cell and then in HSE06, add up to over 0.8 Å, so HSE06's value is less sure."]}, "warnings_in_any_run_including_those_set_aside": {"cutoff_below_recommended": "The cutoff of 420 eV is below the recommended 500 eV.", "neb_end_point": "The last end point is at least 0.136 eV higher than another geometry on the same side of the energy maximum, so the barrier from this end point is underestimated.", "lost_moment": "An atom or the cell lost its initial magnetic moment."}, "run_times": ["a first look at one charge, with several r²SCAN relaxations side by side, in our DFT code (81 atoms): 201 s on 16 vCPUs (AMD EPYC).", "a stretch of the search, which is many r²SCAN relaxations and elastic bands, in our DFT code, 5 runs (81 to 271 atoms): 2,364 to 6,832 s each on 16 vCPUs (AMD EPYC).", "r²SCAN single point, in our DFT code, 2 runs (81 atoms): 20 to 21 s each on 16 vCPUs (AMD EPYC).", "r²SCAN single point, at the higher cutoff and on the finer mesh, in our DFT code, 6 runs (271 atoms): 60 to 114 s each on 16 vCPUs (AMD EPYC).", "relaxations in r²SCAN and then in HSE06, in our DFT code, 3 runs (81 atoms): 68 to 100 s each on 16 vCPUs (AMD EPYC).", "elastic bands in r²SCAN and then in HSE06, with their ends' relaxations, in our DFT code, 3 runs (81 atoms): 632 to 673 s each on 16 vCPUs (AMD EPYC).", "HSE06 single point, in our DFT code (81 atoms): 45 s on 16 vCPUs (AMD EPYC).", "r²SCAN single points that test a closed shell against spin-polarised states, in our DFT code, 3 runs (81 to 271 atoms): 52 to 214 s each on 16 vCPUs (AMD EPYC)."]}